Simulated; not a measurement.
{"formula": "Sc11Mg9Pt4", "space_group": "Cmmm", "property": "relaxed structure and formation energy", "method": {"name": "r²SCAN", "program": "dft", "known_error": "On alloys and other crystals with few anions or none in our tests, it missed measured formation enthalpies by 0.05 eV per atom and volumes by 1.5% on average. Its competing phases and elements may have used any of our builds. Put on one zero, their energies agreed within 0.13 meV per atom in nine of ten, but about one magnetic run in fifty ended in another state."}, "notes": ["A learned potential took the relaxation's first steps, and DFT finished it. No distortion of lower symmetry was looked for, except any that an order of spins or orbitals brings, so the crystal may be unstable against one.", "The values with spin–orbit coupling rest on a further run, with no atom moved and the spins started along c. All the others leave it out.", "The hull is built from a list of measured and predicted phases of these elements, in the same method. Most of those were relaxed by a learned potential and then loosely by DFT, which in a few left the potential's cell as it was.", "In our tests the cohesive energies of 22 transition metals missed by 0.4 eV per atom on average, and a compound carries its elements' errors in proportion.", "The states at the Fermi level are averaged over about 0.1 eV.", "A label such as Sc1 counts that element's sites, in the structure's order.", "The formation energy is relative to hcp Sc (ferromagnetic in r²SCAN, unlike the real metal; the moments lower that metal by about 40 meV per Sc atom), hcp Mg and fcc Pt.", "Our list of phases has no other structure of this formula, so none was compared."], "caution": "Some of these results are doubtful; see the notes after them.", "values": {"formation_energy_eV_per_atom": -0.528, "energy_above_hull_meV_per_atom": 12, "cohesive_energy_eV_per_atom": 3.96, "band_gap_eV": 0.0, "states_at_fermi_level_per_eV_per_atom": 0.91, "unenhanced_sommerfeld_coefficient_mJ_per_K2_per_mol_of_atoms": 2.13, "density_g_per_cm3": 4.81, "volume_Å3_per_atom": 21.51, "magnetic_order": "ferromagnetic", "kind_of_order_is_decided_in_this_method": false, "net_moment_μB_per_formula_unit": 1.19, "formation_energy_with_spin_orbit_eV_per_atom": -0.525, "band_gap_with_spin_orbit_eV": 0.0, "states_at_fermi_level_with_spin_orbit_per_eV_per_atom": 0.86, "dimensions_of_bonding": 3, "is_polar": false, "nearest_neighbours_Å": {"Sc–Pt": 2.68, "Mg–Pt": 2.95, "Mg–Mg": 3.03, "Sc–Mg": 3.04}, "neighbours": {"Sc1": "8 Mg at 3.09 Å and 4 Sc (2 at 3.29 and 2 at 3.43 Å) [cuboctahedron]", "Sc2": "4 Pt at 2.81 Å, 6 Mg (2 at 3.18 and 4 at 3.27 Å) and 2 Sc at 3.43 Å", "Sc3": "8 Mg (4 at 3.20 and 4 at 3.21 Å) and 5 Sc (1 at 3.29, 2 at 3.43 and 2 at 3.51 Å)", "Sc4": "4 Pt at 2.78 Å, 6 Mg (2 at 3.22 and 4 at 3.31 Å) and 4 Sc (2 at 3.43 and 2 at 3.68 Å)", "Sc5": "2 Pt at 2.68 Å (80° apart), 6 Mg (2 at 3.04, 2 at 3.08 and 2 at 3.24 Å) and 6 Sc at 3.43 to 3.71 Å", "Mg1": "4 Pt at 3.02 Å, 8 Sc (4 at 3.18 and 4 at 3.22 Å) and 2 Mg at 3.43 Å", "Mg2": "3 Mg (1 at 3.03 and 2 at 3.43 Å), 1 Pt at 3.04 Å and 8 Sc at 3.08 to 3.31 Å [distorted anticuboctahedron]", "Mg3": "1 Pt at 2.95 Å, 8 Sc at 3.04 to 3.27 Å and 3 Mg (1 at 3.07 and 2 at 3.43 Å) [distorted anticuboctahedron]", "Pt": "6 Sc (2 at 2.68, 2 at 2.78 and 2 at 2.81 Å) and 3 Mg (1 at 2.95, 1 at 3.02 and 1 at 3.04 Å)"}, "shortest_distances_of_other_pairs_Å": {"Pt–Pt": 3.43}, "lowest_mixture_of_other_formulas": [{"formula": "ScMg3", "space_group": "P6_3/mmc", "share_of_atoms": 0.5, "formation_energy_eV_per_atom": -0.033, "structure_is_from": "the Materials Project"}, {"formula": "Sc2Pt", "space_group": "Pnma", "share_of_atoms": 0.5, "formation_energy_eV_per_atom": -1.047, "structure_is_from": "the Materials Project"}], "energy_above_that_mixture_meV_per_atom": 12}, "structure": {"cell": {"a": 14.141, "b": 21.296, "c": 3.428}, "sites": [["Sc", "2a", 0, 0, 0], ["Sc", "4g", 0.3103, 0, 0], ["Sc", "4i", 0, 0.1545, 0], ["Sc", "4i", 0, 0.3718, 0], ["Sc", "8p", 0.2529, 0.3308, 0], ["Mg", "2c", 0.5, 0, 0.5], ["Mg", "8q", 0.1072, 0.2593, 0.5], ["Mg", "8q", 0.1461, 0.0721, 0.5], ["Pt", "8q", 0.1497, 0.399, 0.5]], "relaxed_in": "r²SCAN", "before_relaxation": {"source": "a guess, made by putting other elements into a known structure and scaling its cell", "space_group": "Cmmm", "cell": {"a": 14.3, "b": 21.408, "c": 3.384}, "sites": [["Sc", "2a", 0, 0, 0], ["Sc", "4g", 0.3137, 0, 0], ["Sc", "4i", 0, 0.1515, 0], ["Sc", "4i", 0, 0.3715, 0], ["Sc", "8p", 0.2464, 0.3336, 0], ["Mg", "2c", 0.5, 0, 0.5], ["Mg", "8q", 0.107, 0.2567, 0.5], ["Mg", "8q", 0.1495, 0.0713, 0.5], ["Pt", "8q", 0.1467, 0.4002, 0.5]]}}, "notes_on_the_results": {"notes": ["Another state ties with parallel spins, which are shown by convention.", "The magnetic order is undecided, since the lowest states are too close to rank with confidence. DFT often gives a metal weak moments that the real one lacks, so this one's may not be real."]}, "run_times": {"relaxation_and_ground_state": ["The learned potential PET-MAD, first guess at the structure, which DFT may not use (24 atoms): 14 s on 4 vCPUs (AMD EPYC).", "r²SCAN single point, 2 runs (24 atoms): 29 s (64 k-points, light settings) and 3.7 min (20 k-points, spin-polarised) on 4 vCPUs (Intel Xeon).", "r²SCAN single point, 27 runs: from 6 s (24 atoms, 96 k-points, light settings) to 5.5 min (48 atoms, 96 k-points, spin-polarised) on 16 vCPUs, summing to 27 min.", "r²SCAN relaxation (24 atoms, 99 k-points, 5 steps): 35 s on 16 vCPUs (Intel Xeon).", "r²SCAN single point, 7 runs (spin-polarised, light settings): from 67 s (48 atoms, 40 k-points) to 22 min (96 atoms, 16 k-points) on 16 vCPUs, summing to 44 min.", "r²SCAN single point with band energies (24 atoms, 192 k-points, bands at 104 k-points, spin-polarised): 1.9 min on 16 vCPUs (Intel Xeon).", "r²SCAN single point with density of states (24 atoms, 48 k-points, 384-point k-mesh for the density of states, spin-polarised): 81 s on 16 vCPUs (Intel Xeon).", "r²SCAN+SOC single point with density of states (24 atoms, 48 k-points, 384-point k-mesh for the density of states): 5.3 min on 16 vCPUs (Intel Xeon).", "Together these used 22 vCPU-hours."]}}